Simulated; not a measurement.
{"formula": "NbPt12Ga3", "space_group": "P4/mmm", "property": "relaxed structure and formation energy", "method": {"name": "r²SCAN", "program": "our DFT code", "known_error": "On alloys and other crystals with few anions or none in our tests, it missed measured formation enthalpies by 0.05 eV per atom and volumes by 1.5% on average. Its competing phases and elements may have used any of our builds. Put on one zero, their energies agreed within 0.13 meV per atom in nine of ten, but about one magnetic run in fifty ended in another state."}, "notes": ["A learned potential took the relaxation's first steps, and DFT finished it. No distortion of lower symmetry was looked for, except any that an order of spins or orbitals brings, so the crystal may be unstable against one.", "The values with spin–orbit coupling rest on a further run, with no atom moved. All the others leave it out. In our tests on six compounds, our DFT code and VASP differed by 0.01 eV per atom on average in the coupling's effect on the formation energy.", "The hull is built from a list of measured and predicted phases of these elements, in the same method. Most of those were relaxed by a learned potential and then loosely by DFT, which in a few left the potential's cell as it was.", "In our tests the cohesive energies of 22 transition metals missed by 0.4 eV per atom on average, and a compound carries its elements' errors in proportion.", "The states at the Fermi level are averaged over about 0.1 eV.", "A label such as Pt1 counts that element's sites, in the structure's order.", "The formation energy is relative to bcc Nb, fcc Pt and α-Ga.", "Our list of phases has no other structure of this formula, so none was compared."], "values": {"formation_energy_eV_per_atom": -0.548, "energy_above_hull_meV_per_atom": 2, "cohesive_energy_eV_per_atom": 5.74, "band_gap_eV": 0.0, "states_at_fermi_level_per_eV_per_atom": 0.48, "unenhanced_sommerfeld_coefficient_mJ_per_K2_per_mol_of_atoms": 1.14, "density_g_per_cm3": 18.12, "volume_Å3_per_atom": 15.14, "magnetic_order": "none", "formation_energy_with_spin_orbit_eV_per_atom": -0.52, "band_gap_with_spin_orbit_eV": 0.0, "states_at_fermi_level_with_spin_orbit_per_eV_per_atom": 0.46, "dimensions_of_bonding": 3, "is_polar": false, "nearest_neighbours_Å": {"Pt–Ga": 2.69, "Nb–Pt": 2.76, "Pt–Pt": 2.76}, "neighbours": {"Nb": "12 Pt (8 at 2.76 and 4 at 2.78 Å) [cuboctahedron]", "Pt1": "8 Pt at 2.76 Å and 4 Nb at 2.78 Å [cuboctahedron]", "Pt2 and Pt3": "8 Pt at 2.76 to 2.79 Å and 4 Ga at 2.78 Å [cuboctahedron]", "Pt4": "2 Nb at 2.76 Å, 8 Pt (2 at 2.76 and 6 at 2.78 Å) and 2 Ga at 2.89 Å [cuboctahedron]", "Pt5": "4 Ga (2 at 2.69 and 2 at 2.76 Å) and 8 Pt (2 at 2.76, 4 at 2.78 and 2 at 2.79 Å) [cuboctahedron]", "Ga1 and Ga2": "12 Pt at 2.69 to 2.89 Å [cuboctahedron]"}, "shortest_distances_of_other_pairs_Å": {"Ga–Ga": 3.78, "Nb–Nb": 3.93}, "lowest_mixture_of_other_formulas": [{"formula": "NbPt9Ga2", "space_group": "P4/mmm", "share_of_atoms": 0.75, "formation_energy_eV_per_atom": -0.573, "structure_is_from": "Alexandria"}, {"formula": "Pt3Ga", "space_group": "P4/mbm", "share_of_atoms": 0.25, "formation_energy_eV_per_atom": -0.48, "structure_is_from": "the Materials Project"}], "energy_above_that_mixture_meV_per_atom": 2}, "structure": {"cell": {"a": 3.933, "c": 15.664}, "sites": [["Nb", "1a", 0, 0, 0], ["Pt", "1c", 0.5, 0.5, 0], ["Pt", "1d", 0.5, 0.5, 0.5], ["Pt", "2h", 0.5, 0.5, 0.2497], ["Pt", "4i", 0, 0.5, 0.1241], ["Pt", "4i", 0, 0.5, 0.376], ["Ga", "1b", 0, 0, 0.5], ["Ga", "2g", 0, 0, 0.2589]], "relaxed_in": "r²SCAN", "before_relaxation": {"source": "a calculated one from the Alexandria database", "space_group": "P4/mmm", "cell": {"a": 3.967, "c": 15.804}, "sites": [["Nb", "1a", 0, 0, 0], ["Pt", "1c", 0.5, 0.5, 0], ["Pt", "1d", 0.5, 0.5, 0.5], ["Pt", "2h", 0.5, 0.5, 0.2497], ["Pt", "4i", 0, 0.5, 0.124], ["Pt", "4i", 0, 0.5, 0.376], ["Ga", "1b", 0, 0, 0.5], ["Ga", "2g", 0, 0, 0.2583]]}}, "notes_on_the_results": {"notes": ["The relaxed crystal is itself among the listed phases, one from Alexandria.", "No lower state came from starting with parallel or opposed spins."]}, "run_times": {"relaxation_and_ground_state": ["The learned potential PET-MAD, first guess at the structure, which DFT may not use (16 atoms): 15 s on 4 vCPUs (Intel Xeon).", "Our DFT code, r²SCAN single point, 10 runs (16 atoms): from 11 s (32 k-points, spin-polarised) to 63 s (243 k-points, spin-polarised, light settings) on 4 vCPUs, summing to 5.3 min.", "Our DFT code, r²SCAN single point, 2 runs (16 atoms, 243 k-points, spin-polarised, light settings): 10 to 22 s each on 16 vCPUs (AMD EPYC).", "Our DFT code, r²SCAN relaxation (16 atoms, 196 k-points, 5 steps): 26 s on 4 vCPUs (AMD EPYC).", "Our DFT code, r²SCAN single point with band energies (16 atoms, 196 k-points, bands at 111 k-points): 17 s on 16 vCPUs (AMD EPYC).", "Our DFT code, r²SCAN single point with density of states (16 atoms, 98 k-points, 784-point k-mesh for the density of states): 21 s on 4 vCPUs (Intel Xeon 6975P-C).", "Our DFT code, r²SCAN+SOC single point with density of states (16 atoms, 98 k-points, 784-point k-mesh for the density of states): 52 s on 16 vCPUs (AMD EPYC).", "Together these used 52 vCPU-minutes."]}}